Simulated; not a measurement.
{"formula": "BaZn(CO3)2", "space_group": "R-3", "property": "band gap", "method": {"name": "HSE06, without phonons or spin–orbit coupling, but for the values that name the coupling", "program": "dft"}, "notes": ["Coordinates of k are in the reciprocal axes of the conventional cell."], "structure": {"cell": {"a": 5.015, "c": 17.078}, "sites": [["Ba", "3a", 0, 0, 0], ["Zn", "3b", 0, 0, 0.5], ["C", "6c", 0, 0, 0.2378], ["O", "18f", 0.0442, 0.4673, 0.9069]], "relaxed_in": "r²SCAN", "starting_structure": "a calculated one, made by putting other elements into a structure from the Materials Project or the Crystallography Open Database and relaxing it with the learned potential PET-OMat"}, "values": {"band_gap_eV": 5.86, "gap_type": "direct", "valence_top_at": "zone-boundary point k = (0, 0, 1.5)", "conduction_bottom_at": "zone-boundary point k = (0, 0, 1.5)", "least_direct_gap_eV": 5.86, "band_gap_with_spin_orbit_eV": 5.86}, "ground_state": {"method": "r²SCAN", "program": "dft", "energy_above_hull_meV_per_atom": 25, "band_gap_eV": 4.54, "magnetic_order": "none"}, "notes_on_the_results": {"notes": ["Spin–orbit coupling doesn't change the gap in r²SCAN on this structure, and so is taken not to change HSE06's."], "on_the_method": {"known_error": "In our tests on crystals other than halides to which it gave 4 to 6 eV, HSE06 missed 14 measured band gaps by 0.4 eV on average, nearly always too narrow, and 28 edges of absorption by as much, either way."}}, "run_times": {"this_property": ["HSE06 single point with band energies (10 atoms, 50 k-points, bands at 4 k-points): 10 s on 16 vCPUs (AMD EPYC).", "r²SCAN+SOC single point with band energies (10 atoms, 81 k-points, with a search for the band edges over many further k-points): 9 s on 16 vCPUs (AMD EPYC).", "Together these used 5.1 vCPU-minutes.", "Of these, the runs added for a study of the band edges with spin–orbit coupling (methods run: r²SCAN+SOC) used 2.4 vCPU-minutes.", "A calculation may also rest on runs that weren't added for it."]}}